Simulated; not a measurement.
{"formula": "Cs3RbZn2Sn2", "space_group": "Pm", "property": "refractive index and optical absorption", "method": {"name": "r²SCAN by independent particles, moved to HSE06's gap, without excitons, local fields, phonons or spin–orbit coupling", "program": "dft", "known_error": "In our tests on 54 crystals with direct gaps over 1.2 eV, it missed the refractive index measured below the gap by 3% on average, while Abbe numbers were about a quarter too high, and absorption near the edge was often only half the measured."}, "caution": "The crystal's structure or ground state is in some doubt; see the notes after the results.", "structure": {"cell": {"a": 6.953, "b": 6.975, "c": 7.579, "beta": 110.71}, "sites": [["Cs", "1a", 0, 0, 0], ["Cs", "1a", 0.3461, 0, 0.6827], ["Cs", "1b", 0.0625, 0.5, 0.3336], ["Rb", "1b", 0.7264, 0.5, 0.6553], ["Zn", "2c", 0.5301, 0.2493, 0.172], ["Sn", "1a", 0.7456, 0, 0.4109], ["Sn", "1b", 0.3289, 0.5, 0.925]], "relaxed_in": "r²SCAN", "starting_structure": "a calculated one from the Open Quantum Materials Database"}, "values": {"refractive_index_at_long_wavelengths": 3.04, "electronic_permittivity": 9.24, "refractive_index_at_589_nm": 3.69, "refractive_index_at_589_nm_by_polarisation": {"at 16° from c": 2.98, "along b": 3.79, "at 37° from a": 4.24}, "birefringence_at_long_wavelengths": 0.665, "birefringence_at_589_nm": 1.269, "abbe_number": null, "onset_of_direct_absorption_at_1_per_μm_eV": 1.0, "onset_above_band_gap_eV": 0.07, "onset_of_direct_absorption_at_10_per_μm_eV": 1.57, "direct_absorption_at_589_nm_per_μm": 42, "efficiency_of_an_ideal_solar_cell_0.5_μm_thick_by_direct_absorption_percent": 28.1}, "ground_state": {"method": "r²SCAN", "program": "dft", "energy_above_hull_meV_per_atom": 1, "magnetic_order": "none"}, "notes_on_the_results": {"notes": ["Every transition is moved up by 0.17 eV, which makes the least direct gap 0.93 eV, as in HSE06. That is also its band gap.", "The transition across r²SCAN's least direct gap, at Γ, is weak: its Kane energy 2|p|²/m is 0.36 eV, as a mean over polarisations. The first transition at that point whose mean Kane energy is 1 eV or more lies 1.15 eV higher.", "Some polarisation reaches 1 per μm at 0.94 eV, and at 1.28 eV all of them do, a spread of 0.35 eV. The first polarisation lies at 31° from a and the last along b, 90° apart.", "Up to 8 eV, the mean ε₂, smoothed by 0.1 eV, has peaks of 14 at 2.1 eV and 7.5 at 3.8 eV.", "Light of 589 nm lies above the direct gap, so the index there is the real part of a complex one, which we haven't tested and which can change fast with the wavelength. The mean index doesn't rise from 656 nm to 486, where it is 4.02 and 3.13, so it has no Abbe number.", "Sunlight (AM1.5G) offers 51.7 mA/cm² above the band gap of 0.93 eV, of which a film 500 nm thick on a mirror, with no reflection at its front, absorbs 47.4. With only the radiative loss of a perfect absorber with that gap, a film's efficiency would be 28.1%.", "The onsets share the error of HSE06's gap. In our tests on 27 semiconductors to which it gave under 1 eV, HSE06 missed the measured gap by 0.2 eV on average.", "The remaining notes are on the crystal's structure and ground state.", "The crystal's relaxation moved far from the starting structure.", "At its size, the gap in r²SCAN is typically 20 to 40% too narrow, by our tests, and can be under half the real one."]}, "run_times": {"this_property": ["HSE06 single point with band energies (8 atoms, 40 k-points, bands at 4 k-points): 24 s on 16 vCPUs (AMD EPYC).", "r²SCAN single point with independent-particle optics (8 atoms, 96 k-points, 102 bands, k·p interpolation between the k-points): 48 s on 4 vCPUs (AMD EPYC).", "r²SCAN single point with independent-particle optics (8 atoms, 96 k-points, 1 k-point for the optics, 16 empty bands): 20 s on 4 vCPUs (AMD EPYC).", "Together these used 11 vCPU-minutes."]}}